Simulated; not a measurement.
{"defect": "Si in place of Hf", "place": "2.9 Å from the electrode's outer plane at interface 1", "stack": "monoclinic HfO₂(010) between Mo(110) electrodes", "series": ["Si in place of the oxide's cation, in a stack of monoclinic HfO₂(010) between Mo(110) electrodes, by its depth", "Impurities in place of the oxide's cation at interface 1, in a stack of monoclinic HfO₂(010) between Mo(110) electrodes, by the element", "Si in place of the oxide's cation at the interface, for monoclinic HfO₂ between electrodes, by the electrode"], "model": "The clean cell has 243 atoms and an area of 107 Å², with sides of 10.6 and 10.2 Å. It repeats the electrode and the oxide with no vacuum, so it's a shorted capacitor with two interfaces, whose outer planes of metal are 21.0 Å apart. The electrode is 5 atomic planes of bcc Mo(110). It's strained by +2.5% and −1.0% in the plane, to fit the oxide, which has r²SCAN's lattice. The oxide has its exact formula, with no further oxygen for the electrode. From interface 1 to 2, its planes of 8 cations have 8, 16, 16, 16, 16, 16, 16 and 8 O atoms before, between and after them. The learned potential PET-MAD annealed its faces from 2200 K, with springs that kept the electrode whole and the layers from mixing. r²SCAN took the lowest of 3 such stacks, tried 14 local disturbances on it (none of the last round lowered it by over 0.06 eV), and relaxed its atoms and period. It is one model, and a real interface has many structures.", "method": "Plane-wave PAW DFT, with waves that fade out about a cutoff of 510 eV and end at 561, a shifted 2×2×1 k-mesh and 0.2 eV of Gaussian smearing, extrapolated to none. The meta-GGA r²SCAN relaxed all the atoms. The screened hybrid HSE06, the meta-GGA LAK and the GGA PBEsol are single points on its structures. Each functional's last run had a search for lower electronic states, and a free spin unless a note says otherwise. A hybrid gives the oxide the widest gap of these, and is the least suited to the metal. The learned potential PET-MAD relaxed 16 starts at this site. r²SCAN relaxed 3 of the resulting forms. Before r²SCAN's lowest form was chosen, another learned potential relaxed 64 distortions of the best so far, and r²SCAN relaxed 3 of the new forms that it gave. The lattice is the clean stack's. Every formation energy includes r²SCAN's step to a 4×4×1 mesh, which is +0.00 eV. The oxide's band edges are its bulk's in the same functional, lined up by the potential at its inner atoms. The cell is neutral, so any charge on the defect comes from the electrodes, whose Fermi level sets it. Every value is for this cell's 9.4 × 10¹³ defects per cm², with no correction to a lone defect. Inside the oxide that density favours smaller charges, lowers a positive defect's levels and raises a negative one's. No value has vibrations or temperature.", "known_errors": "Against 10 measured barriers for electrons, in stacks with stoichiometric interfaces, HSE06 was 1.34 eV off on average (42% of their size), mostly too low. That failed our check, as it did no better between like cases than predicting no change. Against 8 measured barriers for electrons, in stacks with oxidised interfaces, HSE06 was 0.80 eV off on average (25% of their size), mostly too low. That failed our check, as it did no better between like cases than predicting no change. A defect's shift of the barrier had the measured sign in 9 of 9 cases in HSE06, as a median over sites, though 7 of those medians were under 0.1 eV. No formation energy or size of a shift was checked. Where this model's barriers differ from a real gate's, a defect inside the oxide can take another charge there, and its energy differs by about its charge times that. In r²SCAN, doubling the cell's area (at one k-point) lowered the formation energies of charged defects inside the oxide by 0.07 to 0.21 eV in HfO₂ (four cases, averaging 3.5% of their mean size) and by 0.4 to 0.5 eV in SiO₂ (three, 23%). It moved two in amorphous Al₂O₃ by −0.1 and +0.7 eV, the second of which had rebuilt the small cell's glass, and two at an interface by up to 0.06 eV. A harder search, from other random starts, agreed within 0.02 eV in 22 of 23 sampled cases, and lowered one O vacancy in a glass by 1.4 eV (23%). Both used only PET-MAD. Further starts from another learned potential lowered 5 of 50 cases by over 0.1 eV, by a median of 0.4 eV (19%) and up to 4.8, and the method says whether this case had those. No search annealed, so a lower form can still be missed, above all in a glass.", "notes": ["In r²SCAN O80 has left its site, 2.1 Å from the electrode's outer plane at interface 1, for a place 2.0 Å away and 1.4 Å from the electrode's outer plane at interface 1. So the values are of the defect together with that rearrangement.", "The barrier's shift is this form's, and not the defect's in general. In r²SCAN another form, in which no atom has left its site, is 0.10 eV higher, and at this cell's density shifts it by +0.11 eV instead of −0.20."], "conventions": "A formation energy exchanges atoms with Si and hcp Hf. A solid element has its r²SCAN structure and no spin, and a hybrid's energy for a metal is a doubtful zero. Edges and peaks count from the Fermi level, and the near atoms' places from the defect, with z rising through the oxide from interface 1 to 2. The barrier runs from the Fermi level to the oxide's conduction edge. The bands' shift fades towards a far electrode because the two are shorted. The barrier's shift follows that of the bands back to the nearer interface, and a positive one raises the electrode's effective work function. A peak is one in the density of Kohn–Sham states on the oxide's atoms near the defect, between −5 and +2.8 eV, and isn't a charge transition level. An orbital of both spins that lay wholly on those atoms would count as two states.", "the_site_in_the_clean_stack_in_r²SCAN": [{"atom": "Hf84", "bonds_angstrom": ["O 2.03", "O 2.07", "O 2.10", "O 2.11", "O 2.20", "Mo 3.41"], "bader_charge": 2.4}], "formation_energy_eV": {"HSE06": 3.11, "LAK": 3.13, "r²SCAN": 3.27, "PBEsol": 2.91}, "electron_barrier_of_the_clean_interface_eV": {"HSE06": 1.49, "LAK": 1.26, "r²SCAN": 1.12, "PBEsol": 0.87}, "shift_of_that_barrier_eV": {"HSE06": -0.21, "LAK": -0.22, "r²SCAN": -0.2, "PBEsol": -0.17}, "agreement_of_the_functionals": {"formation_energy": "the same sign in all, with a spread of 0.36 eV, or 12% of its mean size", "shift_of_the_barrier": "the same sign in all, with a spread of 0.05 eV, or 25% of its mean size"}, "relaxed_structure": {"r²SCAN": {"bonds_angstrom": {"Si244": {"O92": 1.68, "O100": 1.76, "O97": 1.78, "Mo61": 2.73}}, "new_bonds_between_host_atoms_angstrom": {"Mo68–O80": 2.11, "Mo69–O80": 2.22, "Mo73–O79": 2.17, "O80–Hf85": 2.05}, "broken_bonds_angstrom": {"Mo71–O77": 2.87, "O80–Hf88": 3.55}, "largest_move_of_a_host_atom_angstrom": {"within 5 Å": 1.99, "beyond": 0.28}, "near_atoms_angstrom": {"Si244": [0.0, 0.0, 0.0], "O92": [0.01, -1.54, 0.67], "O100": [-1.21, 0.81, 0.99], "O97": [1.23, 0.92, 0.9], "Mo61": [0.7, -0.08, -2.64], "O79": [1.97, 1.23, -1.65], "Hf110": [0.08, 2.37, 2.15], "Hf88": [-1.55, -2.88, 0.02], "O104": [-2.55, -1.62, 1.4], "Mo64": [-1.83, -0.6, -2.72], "O105": [2.7, -1.62, 1.5], "O116": [0.96, -0.94, 3.25], "Hf91": [2.7, 2.29, 0.0], "O94": [-0.94, 3.37, 0.65], "Hf112": [-2.57, 0.08, 2.53], "Hf108": [1.01, -2.69, 2.19], "Hf90": [-2.71, 2.59, -0.11]}}}, "other_minima_without_the_electronic_search": {"r²SCAN": [{"eV_higher": 0.1, "bonded_to": "three O and one Mo"}, {"eV_higher": 0.22, "bonded_to": "four O"}, {"eV_higher": 0.43, "bonded_to": "four O"}, {"eV_higher": 0.53, "bonded_to": "two Mo and two O"}]}, "electrons": {"HSE06": {"oxide_edges_nearest_the_defect_in_the_clean_stack_eV": {"valence": -4.2, "conduction": 1.49}, "those_edges_as_the_layer_of_defects_shifts_them_eV": {"valence": -4.31, "conduction": 1.37}, "peaks_that_it_adds_in_that_gap": [{"eV": -3.56, "state": "filled", "states_on_the_near_atoms": 0.5, "mostly_on": ["Si244", "O92", "O100"]}], "bader_electrons_gained_by_the_electrode": -0.84, "bader_charges": {"Si244": 1.98, "O92": -1.56, "O100": -1.56, "O97": -1.52, "Mo61": 0.34}, "their_changes_from_the_clean_stack": {"O92": -0.2, "O100": -0.14, "O97": -0.13, "Mo61": 0.29}, "spin_on_the_near_atoms_muB": 0.0, "shift_of_the_oxide's_bands_eV_by_distance_from_that_interface": {"5 Å": -0.12, "8 Å": -0.14, "11 Å": -0.09, "14 Å": -0.06, "17 Å": -0.02}}, "LAK": {"oxide_edges_nearest_the_defect_in_the_clean_stack_eV": {"valence": -3.54, "conduction": 1.26}, "those_edges_as_the_layer_of_defects_shifts_them_eV": {"valence": -3.66, "conduction": 1.14}, "peaks_that_it_adds_in_that_gap": [{"eV": -3.17, "state": "filled", "states_on_the_near_atoms": 0.5, "mostly_on": ["Si244", "O92", "O100"]}], "bader_electrons_gained_by_the_electrode": -0.89, "bader_charges": {"Si244": 1.95, "O92": -1.56, "O100": -1.56, "O97": -1.53, "Mo61": 0.38}, "their_changes_from_the_clean_stack": {"O92": -0.2, "O100": -0.15, "O97": -0.13, "Mo61": 0.33}, "spin_on_the_near_atoms_muB": 0.04, "shift_of_the_oxide's_bands_eV_by_distance_from_that_interface": {"5 Å": -0.13, "8 Å": -0.14, "11 Å": -0.1, "14 Å": -0.07, "17 Å": -0.03}}, "r²SCAN": {"oxide_edges_nearest_the_defect_in_the_clean_stack_eV": {"valence": -3.47, "conduction": 1.12}, "those_edges_as_the_layer_of_defects_shifts_them_eV": {"valence": -3.57, "conduction": 1.01}, "peaks_that_it_adds_in_that_gap": [{"eV": -3.08, "state": "filled", "states_on_the_near_atoms": 0.5, "mostly_on": ["Si244", "O92", "O100"]}], "bader_electrons_gained_by_the_electrode": -0.81, "bader_charges": {"Si244": 1.98, "O92": -1.55, "O100": -1.54, "O97": -1.51, "Mo61": 0.35}, "their_changes_from_the_clean_stack": {"O92": -0.21, "O100": -0.16, "O97": -0.14, "Mo61": 0.29}, "spin_on_the_near_atoms_muB": 0.0, "shift_of_the_oxide's_bands_eV_by_distance_from_that_interface": {"5 Å": -0.12, "8 Å": -0.13, "11 Å": -0.09, "14 Å": -0.06, "17 Å": -0.03}}, "PBEsol": {"oxide_edges_nearest_the_defect_in_the_clean_stack_eV": {"valence": -3.1, "conduction": 0.88}, "those_edges_as_the_layer_of_defects_shifts_them_eV": {"valence": -3.19, "conduction": 0.78}, "peaks_that_it_adds_in_that_gap": [{"eV": -2.88, "state": "filled", "states_on_the_near_atoms": 0.5, "mostly_on": ["Si244", "O92", "O100"]}], "bader_electrons_gained_by_the_electrode": -0.73, "bader_charges": {"Si244": 1.95, "O92": -1.5, "O100": -1.49, "O97": -1.46, "Mo61": 0.32}, "their_changes_from_the_clean_stack": {"O92": -0.22, "O100": -0.16, "O97": -0.14, "Mo61": 0.24}, "spin_on_the_near_atoms_muB": 0.0, "shift_of_the_oxide's_bands_eV_by_distance_from_that_interface": {"5 Å": -0.1, "8 Å": -0.12, "11 Å": -0.07, "14 Å": -0.05, "17 Å": -0.02}}}, "run_times": ["search of the defect's forms with the learned potential PET-MAD (243 atoms): 215 s on 16 vCPUs (AMD EPYC).", "relaxation with r²SCAN, 8 runs (243 atoms): 127 to 847 s each on 16 vCPUs (AMD EPYC).", "single point with r²SCAN, 4 runs (243 atoms): 264 to 1,252 s each on 32 vCPUs (AMD EPYC).", "relaxations with a learned potential, and not DFT (243 atoms): 13 s on one shared H100.", "single point with HSE06, 2 runs (243 atoms): 222 to 272 s each on one H200.", "single point with LAK, 2 runs (243 atoms): 887 to 3,045 s each on 32 vCPUs (AMD EPYC).", "single point with PBEsol, 2 runs (243 atoms): 430 to 931 s each on 32 vCPUs (AMD EPYC)."]}